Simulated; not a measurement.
{"formula": "Ca2MgMn2O8·2H2O", "space_group": "P-1", "property": "magnetocrystalline anisotropy and orbital moments", "method": {"name": "r²SCAN with spin–orbit coupling, in the projected form, by second variation", "program": "dft", "known_error": "Our tests hardly cover such a crystal, and so don't give its error. r²SCAN has no unique form for spins that can tilt. On 60 random magnets with small cells, in the DFT code but with older PAW data and coarser k-meshes, the spin–orbit part in its multicollinear form, which we trust less, differed from the projected form's by a median of 21%, and had the other sign for 6. In the projected form, second variation came within 10% of self-consistent runs for 56 of the 58 of those that had both."}, "notes": ["These values belong to the calculated collinear order, which may well not be the real one, and another order would have others.", "The anisotropy is for 0 K, and includes the dipolar energy. We haven't tested the orbital moments against measurements.", "An element's sites are numbered as they come in the structure.", "The remaining notes are on the crystal's structure and ground state.", "In our tests on oxides, the gap in r²SCAN with a U missed measured ones by 0.5 eV on average, and was about as often too wide as too narrow.", "r²SCAN+U can choose the wrong magnetic order, or give one to a crystal that really has none."], "caution": "Some of these results are doubtful; see the notes after them.", "values": {"anisotropy_constant_MJ_per_m3": 0.0094, "anisotropy_energy_meV_per_magnetic_atom": 0.0057, "easy_axis": "[1 0.20 −0.27]", "hard_axis": "[−0.32 1 −0.46]", "direction_is_clear_of_the_known_error": false, "orbital_moments_μB": {"spins along [1 0.20 −0.27]": {"Mn": -0.02, "O1": -0.002, "O3": 0.003, "O4": 0.003, "O5": 0.003}, "spins along [0.65 1 0.94]": {"Mn": -0.018, "O1": 0.002, "O3": 0.0, "O4": 0.003, "O5": 0.0}}}, "structure": {"cell": {"a": 5.559, "b": 5.811, "c": 6.965, "alpha": 108.03, "beta": 97.69, "gamma": 108.49}, "sites": [["Ca", "2i", 0.3466, 0.6946, 0.2245], ["Mg", "1a", 0, 0, 0], ["Mn", "2i", 0.329, 0.6665, 0.7534], ["O", "2i", 0.0813, 0.6604, 0.8756], ["O", "2i", 0.0753, 0.9526, 0.2747], ["O", "2i", 0.284, 0.3524, 0.6159], ["O", "2i", 0.3605, 0.8452, 0.6077], ["O", "2i", 0.3949, 0.2483, 0.0546], ["H", "2i", 0.0739, 0.1615, 0.689], ["H", "2i", 0.1569, 0.1202, 0.3995]], "relaxed_in": "r²SCAN+U (U = 1.7 eV on Mn)", "starting_structure": "a calculated one from the Open Quantum Materials Database"}, "ground_state": {"method": "r²SCAN+U", "program": "dft", "energy_above_hull_meV_per_atom": 70, "magnetic_order": "antiferromagnetic"}, "notes_on_the_results": {"notes": ["In the calculated order, spins are opposed in all of the Mn–Mn pairs at 3.97 Å and in all at 4.17 Å. The real crystal's pattern can be another.", "These values may be far off, even in sign, since it is an insulator whose Mn has 2 of one spin's d orbitals, and none of the other's, over 80% full.", "Spin–orbit coupling is added to the collinear state by second variation. In r²SCAN the spin moments within atomic spheres are Mn ±1.45, O1 ±0.04, O3 ±0.06, O4 ±0.04, O5 ±0.06 μB. This calculation leaves out the U, so its moments and gap differ from the ground state's. Without spin–orbit coupling, and on a rough k-mesh, the gap is about 2.1 eV.", "The easiest direction comes out as [1 0.20 −0.27]. Spins along [0.65 1 0.94] cost 0.0057 meV per magnetic atom more, and along [−0.32 1 −0.46], the hardest, 0.0501. The barrier between the first two is K = 0.0094 MJ/m³, to within about 0.0030 from the k-points and their smearing. K is less than semilocal functionals usually miss by in an insulator, so which direction is easier isn't settled.", "In meV per magnetic atom, the energy along [0.65 1 0.94] less that along [1 0.20 −0.27] is made of +0.0008 from spin–orbit coupling in second variation and +0.0049 from the dipolar fields between the atoms (without a sample's shape). Half the change in each element's spin–orbit energy is Ca +0.0003, Mg +0.0000, Mn +0.0013, O −0.0007, H +0.0000. That splits what two elements cause together equally between them, and would add up to the first part if second order were exact.", "Orbital moments are means over a site's atoms, projected on orthogonalised (Löwdin) atomic orbitals, in second variation, and positive where parallel to the atom's spin.", "The dipolar part is summed over the spin density of the run without spin–orbit coupling. It leaves out each atom's field on itself, taking an atom to be all the points that lie nearest to it. With touching spheres as the atoms, it would be +0.0033 meV per magnetic atom, in place of +0.0049.", "In its projected form, r²SCAN sees the spin density only along the direction that is being tested, so a tilt of the spins away from that direction has no exchange field.", "The finest k-mesh has 384 points, with a smearing of 0.05 eV. The directions are compared by their free energies at that smearing. The PAW data and the cutoff, of 594 eV, are the defaults of the DFT code."]}, "run_times": {"this_property": ["r²SCAN single point (19 atoms, 48 k-points, spin-polarised): 43 s on 4 vCPUs (Intel Xeon).", "NumPy and SciPy, dipolar sum over the spin density: 18 s on 4 vCPUs (Intel Xeon).", "r²SCAN single point with force-theorem magnetic anisotropy, continued from the converged state (19 atoms, 48 k-points, 384-point k-mesh for the non-self-consistent bands, spin-polarised): 7.4 min on 4 vCPUs (Intel Xeon).", "Together these used 34 vCPU-minutes."]}}